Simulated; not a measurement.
{"formula": "RhGe", "space_group": "Pnma", "property": "relaxed structure and formation energy", "method": {"name": "r²SCAN", "program": "dft", "known_error": "On alloys and other crystals with few anions or none in our tests, it missed measured formation enthalpies by 0.05 eV per atom and volumes by 1.5% on average."}, "notes": ["A learned potential took the relaxation's first steps, and DFT finished it. No distortion of lower symmetry was looked for, except any that an order of spins or orbitals brings, so the crystal may be unstable against one.", "The hull is built from a list of measured and predicted phases of these elements, in the same method. Most of those were relaxed by a learned potential and then loosely by DFT, which in a few left the potential's cell as it was.", "In our tests the cohesive energies of 22 transition metals missed by 0.4 eV per atom on average, and a compound carries its elements' errors in proportion.", "The states at the Fermi level are averaged over about 0.1 eV.", "The formation energy is relative to fcc Rh and diamond Ge."], "structure": {"cell": {"a": 5.653, "b": 3.336, "c": 6.411}, "sites": [["Rh", "4c", 0.0044, 0.25, 0.204], ["Ge", "4c", 0.1926, 0.25, 0.5664]], "relaxed_in": "r²SCAN", "before_relaxation": {"source": "a measured one from the Crystallography Open Database", "space_group": "Pnma", "cell": {"a": 5.7, "b": 3.25, "c": 6.48}, "sites": [["Rh", "4c", 0.007, 0.25, 0.202], ["Ge", "4c", 0.191, 0.25, 0.564]]}}, "values": {"formation_energy_eV_per_atom": -0.558, "energy_above_hull_meV_per_atom": 0, "cohesive_energy_eV_per_atom": 5.22, "band_gap_eV": 0.0, "states_at_fermi_level_per_eV_per_atom": 0.46, "unenhanced_sommerfeld_coefficient_mJ_per_K2_per_mol_of_atoms": 1.09, "density_g_per_cm3": 9.65, "volume_Å3_per_atom": 15.11, "magnetic_order": "none", "dimensions_of_bonding": 3, "is_polar": false, "nearest_neighbours_Å": {"Rh–Ge": 2.47}, "neighbours": {"Rh": "6 Ge at 2.47 to 2.56 Å and 4 Rh (2 at 2.89 and 2 at 3.10 Å)", "Ge": "6 Rh at 2.47 to 2.56 Å and 2 Ge at 2.87 Å"}, "lowest_mixture_of_other_formulas": [{"formula": "Rh4Ge5", "space_group": "P-4c2", "share_of_atoms": 0.643, "formation_energy_eV_per_atom": -0.491, "structure_is_by_analogy": true}, {"formula": "Rh3Ge2", "space_group": "P-3m1", "share_of_atoms": 0.357, "formation_energy_eV_per_atom": -0.516, "structure_is_by_analogy": true}], "energy_above_that_mixture_meV_per_atom": -58}, "measured": ["Measured at an unlisted temperature: a = 5.700 Å, b = 3.250 Å and c = 6.480 Å (Wyckoff, Crystal Structures, volume 1, 1963; COD 9008941). The relaxed volume is 0.7% larger. In the measured cell, the relaxed fractional coordinates put every atom within 0.02 Å of its measured place.", "The measured enthalpy of formation is −0.59 eV per atom, by direct synthesis calorimetry, taken here to be of the form with space group Pnma (quoted by Habanyama, thesis, 2004).", "The measured Debye temperature is 303 K, from the low-temperature heat capacity, on a polycrystal (Hirai et al., arXiv:1803.07238, 2018).", "The measured melting point is 1550 K (quoted by Chtchelkatchev et al., arXiv:1906.07278, 2019).", "The measured superconducting critical temperature is 0.96 K (quoted by Hirai et al., arXiv:1803.07238, 2018).", "The measured Sommerfeld coefficient is 3.55 mJ/K² per mole of formula units, below 6 K, from the heat capacity, on a polycrystal (Hirai et al., arXiv:1803.07238, 2018).", "A measured enthalpy of formation is usually for about 298 K, and from the elements in their standard states. It includes zero-point motion and the heat that the compound and its elements take up from 0 K, which a calculated formation energy leaves out.", "Measured: Sommerfeld coefficient 1.77 mJ/(K² mol of atoms) (below 6 K, from the heat capacity, on a polycrystal).", "Measured: band gap 0 eV (B31 (MnP type), a metal, no gap).", "Measured: density 9.7 g/cm³ (calculated from X-ray cell).", "Measured: density 9.7 g/cm³ (experimental, not X-ray).", "Measured: formation enthalpy -113.8 kJ/mol, or -0.5897 eV/atom (direct synthesis calorimetry).", "Measured: formation enthalpy -113.8 kJ/mol (direct synthesis calorimetry).", "Measured: formation enthalpy -110 kJ/mol (by direct synthesis calorimetry).", "Measured: volume 15.01 Å³/atom (diffraction)."], "notes_on_the_results": {"notes": ["Learned potentials relaxed some other structures of this formula and put them higher, and DFT didn't calculate them. The nearest are in space groups P2_1/c and P2_13, and are estimated to lie about 60 and 60 meV per atom higher.", "The relaxed crystal is itself among the listed phases, one from the Materials Project, and the Materials Project or the COD lists a sample in its space group.", "No lower state came from starting with parallel spins."]}, "run_times": {"relaxation_and_ground_state": ["r²SCAN single point, 5 runs (8 atoms): from 6 s (270 k-points, light settings) to 98 s (270 k-points, spin-polarised, light settings) on 4 vCPUs, summing to 3.2 min.", "r²SCAN relaxation (8 atoms, 320 k-points, 7 steps): 56 s on 4 vCPUs (Intel Xeon 6975P-C).", "r²SCAN single point with band energies (8 atoms, 360 k-points, bands at 315 k-points): 17 s on 16 vCPUs (Intel Xeon).", "Together these used 21 vCPU-minutes."]}}